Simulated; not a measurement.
{"formula": "La2MgNiO6", "space_group": "R-3", "property": "point defect", "of": {"defect": "O vacancy"}, "method": {"name": "r²SCAN supercell at one k-point, searched from several starting structures in PBEsol, corrected for its size, and set against HSE06's band edges", "program": "VASP 6.6.1, with our DFT code for the band edges and the permittivity, and pydefect 0.10.1 for the correction", "known_error": "Seven anion vacancies' levels were 0.6 eV from measured ones on average; formation energies were 0.5 eV off for Schottky and Frenkel pairs, nearly all in halides, and a like calculation of neutral oxygen vacancies was 0.8 eV off."}, "notes": ["Charges from +2 to 0 were calculated, in a supercell of 80 atoms whose images lie 10.8 Å apart. There, at one mean-value k-point, away from Γ, VASP relaxed six defect structures with PBEsol, and then, with r²SCAN, the best at each charge that the defect held. A relaxation stops, often at its first step in the second functional, once it is predicted to gain under 4 meV more in the first or 8 meV in the second, and that gain is counted. One that runs out of steps may have up to 50 meV left. The size correction (after Kumagai and Oba) uses a static permittivity of 22 to 27 by axis.", "The remaining notes are on the crystal's structure and ground state.", "The gap in r²SCAN is typically 20 to 30% too narrow, by our tests."], "caution": "Some of these results are doubtful; see the notes after them.", "values": {"host_band_gap_eV": 2.67, "stable_charges": [2, 1, 0], "further_charges_may_be_stable": true, "transition_levels": [{"charges": "+2/+1", "above_valence_band_eV": 1.04, "below_conduction_band_eV": 1.63}, {"charges": "+1/0", "above_valence_band_eV": 2.22, "below_conduction_band_eV": 0.46}], "formation_energy_with_fermi_level_at_valence_band_top_eV": {"+2": -1.63, "+1": -0.59, "0": 1.63}, "formation_energy_with_fermi_level_in_mid_gap_eV": 0.75, "growth_for_these_energies": {"favours_the_defect": "most", "chemical_potentials_from_elements_at_0_K_eV": {"O": -1.33}, "in_equilibrium_with": ["solid MgO from the Materials Project", "solid LaNiO₃ from the Materials Project", "solid La₂O₃ from the Materials Project"]}, "opposite_growth": {"chemical_potentials_from_elements_at_0_K_eV": {"O": -1.1}, "in_equilibrium_with": ["O₂ gas at 1000 K and 1 bar"], "adds_to_formation_energy_eV": 0.23}, "unpaired_electrons": {"+2": 0, "+1": 1, "0": 0}, "capture_of_a_carrier": {"charge_before": 2, "captures": "electron", "zero_phonon_line_eV": 1.63, "relaxation_energy_eV": 0.63, "mean_phonon_energy_meV": 66, "huang_rhys_factor": 9.5, "classical_barrier_to_nonradiative_capture_eV": 0.4, "emission_peak_if_radiative_eV": 1.0, "emission_width_at_300_K_eV": 0.52}}, "structure": {"cell": {"a": 5.474, "c": 13.174}, "sites": [["La", "6c", 0, 0, 0.2508], ["Mg", "3a", 0, 0, 0], ["Ni", "3b", 0, 0, 0.5], ["O", "18f", 0.0152, 0.4572, 0.2475]], "relaxed_in": "r²SCAN", "starting_structure": "a calculated one from the Materials Project"}, "ground_state": {"method": "r²SCAN", "program": "our DFT code", "energy_above_hull_meV_per_atom": 0, "magnetic_order": "none"}, "notes_on_the_results": {"notes": ["Aligned by the mean electrostatic potential, HSE06's valence-band top lies 0.65 eV below r²SCAN's, and its conduction-band bottom 0.47 eV above r²SCAN's, whose gap is 1.55 eV with the supercell's settings. Unless it is said below, a deep level stays put while those edges move, so its depth changes by that edge's shift.", "At a charge of +2, its nearest Ni (at first 1.87 Å away) moves about 0.05 Å outwards, and its nearest Mg (at first 2.02 Å away) moves about 0.15 Å outwards. At a charge of +1, with one unpaired electron and 74% of the atoms' spin on one Ni, its nearest Ni (at first 1.87 Å away) moves by under 0.05 Å on average, and its nearest Mg (at first 2.02 Å away) moves about 0.15 Å outwards. At a charge of 0, its nearest Ni (at first 1.87 Å away) moves about 0.15 Å inwards, and its nearest Mg (at first 2.02 Å away) moves about 0.1 Å outwards.", "At a charge of +2 the defect can capture an electron from the conduction-band bottom, which frees 1.63 eV. The atoms then move, by 2.0 amu^½ Å in mass-weighted distance, and give 0.63 eV to phonons, so the emission peaks at 1.00 eV. Of that relaxation, 0.21 eV is the correction for the cell's size, mostly for the ions' polarisation beyond it. The motion and its forces are only those within the cell. By the forces that set off that motion, the phonons' mean energy is 66 meV, and so the Huang–Rhys factor is 9.5. That makes the band 0.48 eV wide at half its height in the cold, and 0.52 eV at 300 K. The two states' parabolas cross 0.40 eV up, which is the classical barrier to capture without light. Any error in HSE06's gap passes into these energies. Stiff modes rule the phonons' mean energy, so the Huang–Rhys factor is a lower bound. The electron is taken from its band's edge, though by this method it first traps itself in this crystal, by 0.24 eV, which would lower the zero-phonon line by as much. In our tests in GaN, this method's emission peaks were 0.15 to 0.9 eV too low.", "No run was made at a negative charge, since the search stops where PBEsol shows no level of the defect's own for more electrons, so such a state isn't ruled out.", "O₂ is taken as no richer than at 1000 K and 1 bar, and all else is at 0 K. With the Fermi level less than 0.82 eV above the valence-band top its energy is below zero, so it would form until it had pushed the Fermi level back.", "The host's Ni may turn high-spin beside a defect, which wasn't sought, so lower states may have been missed. In such a compound of Ni, HSE06's gap may be too wide as well as too narrow, and the levels' depths err with it. The edges' error also passes into the formation energies of charged states, and of those with a shallow or localised carrier."]}, "run_times": {"this_property": ["Our DFT code, r²SCAN single point (10 atoms, 98 k-points): 15 s on 4 vCPUs (Intel Xeon).", "Our DFT code, HSE06 single point with band energies (10 atoms, 98 k-points, bands at 1 k-point): 42 s on 16 vCPUs (Intel Xeon).", "Our DFT code, r²SCAN single point with band energies (10 atoms, 162 k-points, bands at 4 k-points): 8 s on 4 vCPUs (Intel Xeon).", "Our DFT code, r²SCAN DFPT Γ-point phonons, permittivity and Born charges with their ground state (10 atoms, 5×5×5 k-mesh, further k-points of its own for the field's response): 14 s on 16 vCPUs (AMD EPYC).", "pydefect, finite-size charge corrections, 7 runs: 2 to 4 s each on 4 vCPUs, summing to 20 s.", "Its runs, timed or not, include those on the perfect crystal, and any on an element, but not those behind its hull of competing phases."]}}